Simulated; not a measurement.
{"formula": "Ir2PdZn6", "space_group": "P-31m", "property": "orbital make-up of the electronic states", "method": {"name": "r²SCAN, with Löwdin's projections of the states", "program": "our DFT code", "known_error": "In our tests on 61 crystals, our DFT code and VASP agreed within 0.05 eV on a centre and 1 point on a share nine times in ten, but another choice of orbitals often changes a share by 10 to 60% of itself, and typically moves a centre by 0.1 eV, or by 0.3 for an early metal's d and 0.7 for a metal's p."}, "notes": ["Our DFT code projects the states on free atoms' orbitals, made orthogonal by Löwdin's method, and our own script averages over energy, so counts and shares are approximate.", "A shell's centre is the mean energy of the middle 80% of its filled states, over all its element's atoms, and its marks are the means around their 10% and 90% points. Its count includes its share of the bonds, so a formally empty shell has one too.", "In our tests against measurement (in arXiv:1505.05245 and arXiv:2007.11150), r²SCAN put the d states of Zn and Cd 1.6 to 3.2 eV too high.", "Energies are from the Fermi level, and states are counted down to −12 eV, or −17 for Zn 3d. A shell may have gaps between its marks, so its centre is a mean and needn't be a level. Weight in a distant band can pull a mark far out, and the centre too.", "Densities of states are of both spins, and are converged to about 5%, except beside narrow peaks and in dips. Those at the Fermi level are averaged over about 0.1 eV, so beside a steep edge they take in its tail.", "These states are calculated without spin–orbit coupling, which would split Ir 5d."], "caution": "Some of these results are doubtful; see the notes after them.", "values": {"filled_shells": {"Ir 5d": {"electrons_per_atom": 8.5, "centre_eV": -2.62, "lower_mark_eV": -5.6, "upper_mark_eV": -0.7}, "Pd 4d": {"electrons_per_atom": 9.6, "centre_eV": -3.31, "lower_mark_eV": -5.4, "upper_mark_eV": -2.0}, "Zn 3d": {"electrons_per_atom": 10.0, "centre_eV": -7.71, "lower_mark_eV": -8.4, "upper_mark_eV": -6.9}}, "states_at_the_fermi_level_per_eV_per_atom": 0.26, "mean_states_per_eV_per_atom_in_ranges_from_the_fermi_level": {"−1.5 to 0 eV": 0.44, "−0.3 to 0 eV": 0.29, "0 to 0.3 eV": 0.25, "0 to 1.5 eV": 0.24}, "shares_at_the_fermi_level_percent": {"Ir 5d": 45, "Pd 4d": 5, "Zn 3d": 2, "the rest": 48}, "states_at_the_fermi_level_per_eV_per_atom_of_its_element": {"Ir 5d": 0.53, "Pd 4d": 0.12, "Zn 3d": 0.007}}, "structure": {"cell": {"a": 7.161, "c": 2.77}, "sites": [["Ir", "2c", "1/3", "2/3", 0], ["Pd", "1a", 0, 0, 0], ["Zn", "6k", 0.335, 0, 0.4401]], "relaxed_in": "r²SCAN", "starting_structure": "a calculated one from the Alexandria database"}, "ground_state": {"method": "r²SCAN", "program": "our DFT code", "energy_above_hull_meV_per_atom": 82, "magnetic_order": "none"}, "notes_on_the_results": {"notes": ["Within 1.5 eV of the Fermi level the density of states, per eV and atom and averaged over about 0.1 eV, is highest (0.74) at the lower end of that range. Within 1.5 eV of the Fermi level it is lowest (0.20) at +1.20 eV.", "The rest of the states lies in shells that aren't named, such as most elements' outer s, or in no orbital, as between the atoms. At the Fermi level it is so large that the named shells are a poor description. Most metals' empty p shells aren't projected on, so their neighbours' counts and shares take in part of that weight."]}, "run_times": {"this_property": ["Our DFT code, r²SCAN single point with density of states (9 atoms, 468 k-points, 2,904-point k-mesh for the density of states): 34 s on 16 vCPUs (Intel Xeon)."]}}